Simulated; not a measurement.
{"material": "amorphous SiO₂/largely crystalline HfO₂ with an oxide layer of 75% Ba and 25% Gd", "family": "dipole layers between amorphous silica and largely crystalline hafnia", "design": {"dopant": "Gd", "codopant": "Ba", "share": 75}, "added_cations_1e14_per_cm2": {"Ba": 5.44, "Gd": 1.81}, "method": "Learned potentials made this structure. NEP89 quenched the two films, and PET-MAD relaxed them, and then, with every mass set to 25 u, melted the middle of the stack at 5000 K, held it at 3200 K for 4.5 ps, cooled it to 1400 K in 9 ps and then to 100 K, and relaxed it. r²SCAN in VASP at 420 eV (PAW, Γ point, dipole correction) then relaxed it for up to 12 steps, towards 0.12 eV/Å. Atoms tagged 0 stayed where the potentials put them, and those tagged 2 moved as one body. A threshold shift is the vacuum step of a blank, which is the same stack with a layer of HfO₂, less this stack's. The learned potential is poor for open 4f shells, so it melted Y in place of Gd, and only the DFT relaxation tells the two apart. There Gd is trivalent, with its 4f electrons held in the core, so their levels are left out of the gap. Our DFT code has no PAW file of Eu, Gd or Yb with 4f in the core, so VASP calculated these cells. The undoped ones are our DFT code's.", "check_against_measurements": "This method missed its check: for six elements, differences between mean shifts were 0.32 V off, where 0.25 was allowed and predicting no change gives 0.44. That supports a large change's direction, and not its size. The other quantities are unchecked. No measured shift was compared for Ba. Measured with Gd alone, in other stacks: about −0.35 V from a cap of unknown dose, though +0.11 V without the gate's silicon overlayer (Caraveo-Frescas et al., Applied Physics Letters, 2012).", "limits": "There is no silicon channel, gate metal or fixed charge, and the layer was put at the interface by hand. The potentials have no explicit long-range electrostatics. PET-MAD's energies favour large dipoles more than r²SCAN's do, so it probably exaggerates differences between layers. The slab's free faces can set its gap. The melt's height is fixed by an assumed volume for each oxide, which the added thickness mostly repeats.", "note": "This is one small glass. Its step scatters from glass to glass by 0.6 to 1.2 V, depending on the layer, so only the mean of many is a prediction. A state's shares are of its weight inside VASP's PAW spheres, and another division would give other shares.", "zero_of_the_shifts": "The blank only adds HfO₂ to HfO₂, which should shift nothing, yet its vacuum step lies 0.26 ± 0.05 V from that of the stack with no layer, for an unknown cause. So the zero of these shifts is unsure by about that much, and those from the blank were mostly more negative than the measured ones.", "threshold_shift_of_all_cells_V": {"mean": -1.005, "standard_error": 0.079, "cells": 126, "mean_from_the_stack_with_no_layer": -0.74}, "r2SCAN": {"vacuum_step_hafnia_less_silica_eV": -0.165, "slab_gap_eV": 3.972, "highest_filled_state_shares": {"O": 0.96, "Si": 0.0, "Hf": 0.01, "Gd": 0.02, "Ba": 0.01}, "lowest_empty_state_shares": {"O": 0.52, "Si": 0.46, "Hf": 0.0, "Gd": 0.01, "Ba": 0.01}, "threshold_shift_V": -1.689, "largest_force_left_eV_per_angstrom": 0.33, "dopants": {"Ba": {"effective_coordination_number": 6.03, "oxygen_bond_angstrom": 2.742, "share_of_its_oxygens_on_Si": 0.62, "share_of_its_oxygens_on_Hf": 0.44}, "Gd": {"effective_coordination_number": 5.02, "oxygen_bond_angstrom": 2.257, "share_of_its_oxygens_on_Si": 0.82, "share_of_its_oxygens_on_Hf": 0.18}}, "Si_O_Si_bridges": 41, "oxygens_on_one_Si": 14, "O_O_bonds": 0}, "structure_from_the_learned_potentials": {"cell_angstrom": [10.5, 10.5, 30.0], "elements": "O O O O O O O O O O Si O O Si O Si O Si Si Si O O Si O Si Si O O O O O O O O O Si Si Si Si O O O O Si Si Si Si O O O O O O Si O Si Si Si O Si Si O O O Si O O O O O O O Hf O O Hf O O O Hf Hf O Hf O Hf Hf Hf Hf O Hf O O Hf O O O Hf Hf Hf O O O O O O O O O O O O Hf Hf O Hf Hf O O O Hf O O Hf O O O O O Hf O O O O O O Hf O O Hf O O O O Hf O O O Gd O Ba Ba O O O Gd Ba O Ba Ba O Ba", "tags": "00000010100110011001011100111000000101111111001101010010101110101011111111121122221111221121212211222221111222121122121111112121212212212211222211111111111111111", "positions_angstrom": [[5.554, 1.892, 6.443], [6.562, 4.452, 5.935], [10.26, 9.547, 7.881], [0.335, 1.472, 8.999], [4.855, 10.169, 7.808], [3.696, 0.195, 5.467], [9.894, 2.949, 11.382], [0.95, 10.071, 5.554], [0.76, 6.938, 14.032], [6.982, 8.707, 7.909], [5.445, 3.518, 6.738], [2.645, 2.678, 15.317], [3.71, 0.047, 11.778], [2.313, 3.588, 6.371], [0.058, 5.784, 8.146], [3.441, 7.362, 9.766], [10.228, 5.083, 12.644], [0.138, 5.9, 6.532], [1.889, 1.726, 8.603], [3.972, 9.538, 15.814], [4.656, 7.613, 8.713], [2.35, 6.554, 8.857], [9.855, 6.462, 13.442], [8.005, 3.637, 9.691], [2.177, 0.62, 5.927], [10.296, 10.442, 9.209], [4.915, 2.79, 12.629], [0.513, 9.143, 12.454], [7.812, 1.468, 11.297], [8.821, 9.131, 5.85], [3.919, 3.954, 6.28], [5.776, 3.847, 8.327], [0.394, 7.495, 6.182], [2.238, 0.575, 7.536], [6.264, 9.827, 5.667], [5.136, 9.566, 11.796], [7.304, 8.705, 6.295], [2.681, 10.37, 10.487], [0.892, 6.158, 9.464], [9.162, 7.475, 12.196], [6.389, 10.201, 12.584], [6.172, 5.468, 10.303], [3.13, 8.938, 9.976], [0.558, 4.025, 11.762], [7.601, 5.665, 6.378], [6.919, 4.729, 9.131], [7.632, 0.708, 12.729], [4.753, 8.264, 12.609], [7.612, 5.646, 8.0], [3.451, 6.556, 11.154], [9.173, 5.46, 5.931], [10.399, 9.462, 15.21], [2.057, 3.175, 7.919], [10.387, 9.056, 6.338], [9.304, 9.625, 10.284], [5.102, 0.3, 6.324], [6.303, 3.188, 13.359], [5.566, 8.991, 8.673], [1.012, 4.83, 10.377], [0.008, 10.09, 13.741], [8.302, 3.009, 11.15], [7.103, 7.134, 5.84], [3.315, 9.757, 17.347], [1.957, 2.213, 5.505], [10.084, 8.493, 11.275], [1.336, 4.87, 6.021], [5.718, 9.444, 10.244], [7.409, 3.824, 12.262], [1.911, 3.351, 12.276], [0.352, 7.442, 10.285], [2.911, 1.403, 9.826], [1.116, 10.159, 10.228], [3.21, 4.251, 16.2], [8.34, 1.87, 20.802], [8.315, 7.295, 20.862], [1.306, 7.36, 23.0], [3.311, 5.773, 14.991], [7.936, 4.906, 19.85], [8.306, 5.995, 24.476], [10.056, 4.695, 24.105], [4.808, 2.111, 23.004], [4.808, 5.992, 24.473], [9.928, 6.11, 20.264], [5.128, 4.906, 19.982], [1.36, 3.176, 19.142], [8.298, 8.659, 19.073], [6.554, 9.944, 24.102], [6.559, 4.699, 24.103], [2.82, 4.23, 19.995], [6.549, 0.589, 20.321], [6.555, 8.472, 22.711], [1.297, 6.807, 20.73], [1.305, 2.11, 23.005], [9.562, 7.035, 18.556], [1.305, 8.8, 24.526], [8.304, 0.742, 24.48], [4.612, 3.15, 19.263], [10.139, 0.413, 20.276], [10.054, 9.946, 24.104], [3.057, 3.221, 22.719], [10.056, 3.222, 22.717], [8.303, 8.801, 24.523], [4.81, 3.552, 24.53], [1.059, 0.807, 13.8], [1.378, 9.882, 20.301], [4.808, 7.276, 20.94], [4.769, 1.853, 20.91], [4.803, 0.742, 24.475], [10.056, 8.471, 22.713], [3.056, 8.473, 22.713], [4.782, 3.683, 17.331], [8.306, 7.36, 22.998], [3.205, 6.174, 20.292], [6.55, 7.348, 18.704], [4.805, 7.36, 22.999], [3.057, 4.695, 24.106], [1.303, 1.906, 20.895], [1.307, 5.991, 24.474], [10.241, 1.872, 18.777], [6.529, 6.21, 20.397], [8.28, 9.889, 20.652], [4.277, 0.424, 15.045], [4.851, 8.646, 18.355], [2.89, 8.67, 14.993], [8.307, 3.552, 24.53], [6.753, 9.959, 18.549], [10.053, 5.943, 22.518], [4.653, 9.942, 19.984], [8.306, 2.109, 23.005], [2.984, 1.821, 18.837], [1.305, 3.549, 24.533], [3.048, 0.694, 22.519], [9.8, 9.795, 18.55], [3.056, 5.944, 22.519], [10.052, 0.693, 22.52], [2.959, 0.496, 20.435], [4.806, 8.8, 24.526], [6.553, 0.694, 22.519], [8.525, 3.129, 19.124], [3.505, 7.142, 18.579], [1.303, 0.741, 24.478], [6.558, 5.944, 22.516], [6.559, 3.222, 22.716], [3.054, 9.947, 24.104], [8.971, 0.028, 13.26], [8.189, 3.288, 17.243], [8.637, 6.286, 14.451], [2.861, 7.19, 13.454], [6.12, 4.205, 14.559], [7.26, 5.494, 16.477], [1.077, 0.828, 16.544], [7.128, 1.812, 13.842], [10.302, 4.254, 19.75], [6.478, 2.198, 19.048], [3.041, 1.709, 13.508], [6.429, 1.432, 16.436], [1.672, 4.239, 17.454], [6.68, 6.479, 12.593], [1.007, 7.571, 16.635], [5.322, 8.74, 16.351], [3.884, 4.047, 10.545]]}, "structure_after_r2SCAN": {"cell_angstrom": [10.5, 10.5, 30.0], "elements": "O O O O O O O O O O Si O O Si O Si O Si Si Si O O Si O Si Si O O O O O O O O O Si Si Si Si O O O O Si Si Si Si O O O O O O Si O Si Si Si O Si Si O O O Si O O O O O O O Hf O O Hf O O O Hf Hf O Hf O Hf Hf Hf Hf O Hf O O Hf O O O Hf Hf Hf O O O O O O O O O O O O Hf Hf O Hf Hf O O O Hf O O Hf O O O O O Hf O O O O O O Hf O O Hf O O O O Hf O O O Gd O Ba Ba O O O Gd Ba O Ba Ba O Ba", "tags": "00000010100110011001011100111000000101111111001101010010101110101011111111121122221111221121212211222221111222121122121111112121212212212211222211111111111111111", "positions_angstrom": [[5.554, 1.892, 6.443], [6.562, 4.452, 5.935], [10.26, 9.547, 7.881], [0.335, 1.472, 8.999], [4.855, 10.169, 7.808], [3.696, 0.195, 5.467], [9.998, 3.115, 11.397], [0.95, 10.071, 5.554], [0.705, 7.126, 14.161], [6.982, 8.707, 7.909], [5.445, 3.518, 6.738], [2.838, 2.965, 15.293], [3.728, 0.054, 11.736], [2.313, 3.588, 6.371], [0.058, 5.784, 8.146], [3.368, 7.522, 9.681], [10.256, 5.269, 12.714], [0.138, 5.9, 6.532], [1.889, 1.726, 8.603], [4.115, 10.041, 15.679], [4.656, 7.613, 8.713], [2.307, 6.669, 8.783], [9.824, 6.642, 13.505], [8.077, 3.705, 9.647], [2.177, 0.62, 5.927], [10.296, 10.442, 9.209], [5.035, 2.949, 12.387], [0.586, 9.244, 12.505], [7.924, 1.594, 11.251], [8.821, 9.131, 5.85], [3.919, 3.954, 6.28], [5.776, 3.847, 8.327], [0.394, 7.495, 6.182], [2.238, 0.575, 7.536], [6.264, 9.827, 5.667], [5.215, 9.679, 11.773], [7.304, 8.705, 6.295], [2.689, 10.443, 10.46], [0.869, 6.274, 9.442], [9.204, 7.619, 12.2], [6.474, 10.354, 12.498], [6.156, 5.494, 10.276], [3.148, 9.128, 9.697], [0.597, 4.239, 11.815], [7.601, 5.665, 6.378], [6.919, 4.729, 9.131], [7.706, 0.86, 12.695], [4.855, 8.396, 12.617], [7.612, 5.646, 8.0], [3.332, 6.835, 11.12], [9.173, 5.46, 5.931], [10.495, 9.828, 15.229], [2.057, 3.175, 7.919], [10.387, 9.056, 6.338], [9.297, 9.695, 10.3], [5.102, 0.3, 6.324], [6.37, 3.348, 13.204], [5.566, 8.991, 8.673], [1.01, 4.998, 10.399], [0.088, 10.334, 13.722], [8.417, 3.132, 11.116], [7.103, 7.134, 5.84], [3.541, 10.713, 17.132], [1.957, 2.213, 5.505], [10.134, 8.618, 11.298], [1.336, 4.87, 6.021], [5.756, 9.473, 10.223], [7.537, 3.99, 12.195], [1.986, 3.65, 12.319], [0.362, 7.577, 10.254], [2.895, 1.479, 9.846], [1.106, 10.196, 10.283], [3.172, 4.765, 15.867], [8.269, 3.078, 20.619], [8.206, 8.504, 20.701], [1.201, 8.589, 22.801], [3.578, 6.136, 14.572], [7.962, 6.025, 19.988], [8.2, 7.223, 24.277], [9.951, 5.924, 23.906], [4.703, 3.34, 22.804], [4.703, 7.22, 24.273], [9.824, 7.26, 20.136], [5.051, 6.037, 19.804], [1.257, 4.277, 18.832], [8.2, 9.814, 18.945], [6.449, 11.172, 23.903], [6.453, 5.927, 23.904], [2.701, 5.403, 19.639], [6.418, 1.74, 20.159], [6.449, 9.7, 22.511], [1.209, 7.965, 20.582], [1.2, 3.338, 22.805], [9.516, 8.259, 18.488], [1.199, 10.029, 24.326], [8.199, 1.971, 24.28], [4.512, 4.295, 19.091], [9.98, 1.648, 20.106], [9.949, 11.174, 23.904], [2.952, 4.449, 22.519], [9.951, 4.45, 22.518], [8.198, 10.029, 24.323], [4.704, 4.78, 24.33], [1.142, 1.036, 13.649], [1.248, 11.143, 20.059], [4.731, 8.455, 20.711], [4.623, 3.069, 20.734], [4.697, 1.97, 24.276], [9.951, 9.7, 22.514], [2.951, 9.701, 22.514], [4.695, 4.682, 17.12], [8.2, 8.588, 22.798], [3.091, 7.283, 20.149], [6.531, 8.416, 18.591], [4.7, 8.588, 22.799], [2.952, 5.924, 23.906], [1.195, 3.159, 20.681], [1.201, 7.219, 24.274], [10.099, 3.058, 18.564], [6.464, 7.313, 20.258], [8.164, 11.098, 20.493], [4.564, 0.746, 14.702], [4.798, 9.647, 18.374], [2.955, 9.105, 15.014], [8.202, 4.781, 24.33], [6.588, 11.037, 18.438], [9.948, 7.171, 22.318], [4.527, 11.125, 19.882], [8.201, 3.337, 22.805], [2.906, 2.942, 18.628], [1.2, 4.778, 24.333], [2.943, 1.922, 22.319], [9.622, 11.036, 18.397], [2.951, 7.173, 22.319], [9.946, 1.922, 22.32], [2.85, 1.7, 20.269], [4.7, 10.028, 24.327], [6.448, 1.922, 22.319], [8.454, 4.363, 18.965], [3.336, 8.233, 18.464], [1.198, 1.969, 24.278], [6.452, 7.172, 22.316], [6.453, 4.451, 22.516], [2.949, 11.175, 23.904], [9.046, 0.16, 13.198], [7.876, 4.622, 17.185], [8.518, 6.538, 14.399], [2.787, 7.665, 13.346], [6.092, 4.352, 14.41], [6.614, 6.549, 16.177], [1.092, 1.293, 16.597], [7.194, 1.998, 13.763], [10.291, 5.544, 19.266], [6.364, 3.326, 18.922], [3.145, 1.961, 13.426], [6.3, 2.472, 16.344], [1.618, 5.11, 17.018], [6.673, 6.587, 12.485], [0.963, 7.902, 16.642], [5.33, 9.189, 16.383], [3.824, 4.276, 10.492]]}, "run_times": ["melt and quench of 2 cells with the learned potential PET-MAD, 64 runs (161 atoms): 1,948 to 7,378 s each on 4 vCPUs (AMD EPYC, Intel Xeon).", "r²SCAN relaxation in VASP, 126 runs (161 atoms): 1,208 to 7,001 s each on 16 vCPUs (AMD EPYC, Intel Xeon).", "HSE06 single point in VASP, 4 runs (161 atoms): 1,937 to 2,268 s each on 16 vCPUs (AMD EPYC)."]}